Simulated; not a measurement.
{"formula": "AlN", "space_group": "P6_3mc", "property": "an insulator's quasiparticle gap, with spin–orbit coupling", "method": {"name": "G₀W₀ with spin–orbit coupling, starting from the crystal as relaxed in r²SCAN", "program": "dft", "run_in": "G₀W₀ from r²SCAN", "as_run": ["G₀W₀ from r²SCAN, by the DFT code, on the structure that r²SCAN relaxed in the DFT code, with the screening's full dependence on frequency and without phonons."], "in_general": "One step of many-body perturbation theory corrects the band edges, usually r²SCAN's. With elements beyond Ni, each then moves as spin–orbit coupling moves it in r²SCAN. Excitons and phonons are left out. On 23 heavy-atom crystals it missed measured gaps by 0.2 eV on average and 0.9 at worst, mostly too wide. Beyond those, CsF's was 0.8 too narrow. Copper's filled d levels make gaps about 1 eV too narrow, probably partly because our basis is incomplete. The DFT code calculates the quasiparticle levels, and r²SCAN's with and without the coupling. Our own scripts extrapolate the first in plane waves and k-points, interpolate them onto the crystal's denser bands, and add the coupling's effect.", "caveats": ["No parameter was fitted to measurement, but r²SCAN is G₀W₀'s usual start here because it came nearest to measured gaps in tests, which may have included this crystal."]}, "notes": ["G₀W₀ from r²SCAN, by the DFT code, on the structure that r²SCAN relaxed in the DFT code, with the screening's full dependence on frequency and without phonons."], "structure": {"cell": {"a": 3.107, "c": 4.978}, "sites": [["Al", "2b", "1/3", "2/3", 0], ["N", "2b", "1/3", "2/3", 0.3816]], "relaxed_in": "r²SCAN", "starting_structure": "a measured one from the Crystallography Open Database"}, "values": {"band_gap_by_G₀W₀_in_eV": 6.36, "least_direct_gap_by_G₀W₀_in_eV": 6.36, "excess_of_the_least_direct_gap_over_the_band_gap_by_G₀W₀_in_eV": 0}, "notes_on_the_results": {"notes": ["Band gap by G₀W₀: 6.36 eV, direct, at Γ. No atom is heavy enough for spin–orbit coupling to matter, so it wasn't calculated.", "In r²SCAN, G₀W₀'s two edge states lie 4.88 eV apart. With bare exact exchange in place of r²SCAN's exchange and correlation they would lie 13.0 eV apart, so screening takes back 6.7 eV. The quasiparticles' weights Z are 0.80 at the top and 0.83 at the bottom.", "Convergence: 144 k-points, with the screening and the empty bands cut off at 100 eV, give an unconverged 6.12 eV. Extrapolating the mesh, from 75 and 144 points, changes that by −0.01 eV. Extrapolating the basis, by runs with harder PAW files and cutoffs of up to 600 eV on a coarser mesh, changes it by +0.26 eV. The numerical error is about ±0.06 eV, mostly from the basis."], "on_the_method": {"caveats": ["The numerical error is about ±0.06 eV, mostly from the basis."], "uncertainty_of_the_calculation": {"band gap": "0.06 eV"}}}, "run_times": {"this_calculation": ["G₀W₀@r²SCAN quasiparticle energies with their ground state, 6 runs (4 atoms): from 6 s (18 k-points, 102 bands, 100 eV screening cutoff) to 26 min (18 k-points, 1,405 bands, 600 eV screening cutoff) on 4 vCPUs (Intel Xeon), summing to 41 min.", "r²SCAN single point with band energies (4 atoms, 320 k-points, bands at 26 k-points): 3 s on 4 vCPUs (Intel Xeon).", "Together these used 2.8 vCPU-hours."]}}